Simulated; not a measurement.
{"material": "amorphous Ta₀.₆Sc₀.₄O₂.₁ on monolayer MoS₂", "family": "amorphous insulators on monolayer channels", "design": {"channel": "MoS2", "host": "Ta", "guest": "Sc", "share": 0.4, "nitrogen": 0}, "what": "band alignment of amorphous Ta₀.₆Sc₀.₄O₂.₁ and monolayer MoS₂, as the mean of 16 stacks", "method": "A stack is periodic, with one perfect trigonal prismatic sheet of 12 formula units between the two faces of a film of the insulator. The film was melted and quenched alone by the learned potential PET-MAD, with every mass set to 25 u, and four hydrogens on each face, which extra anions balance (two H₂O in an oxide). Restraints kept it within 21 Å, the anions apart, and each hydrogen on an anion near its face. That potential, with D3's dispersion, laid the sheet on the film and set the stack's height. Then r²SCAN+rVV10 relaxed its atoms for up to about eight steps at Γ, and r²SCAN at one other k-point lined up the sheet and the film's middle by the potentials at their atoms. The insulator's edges are medians over 6 cells of the glass alone, which PET-MAD quenched and r²SCAN relaxed. They are from PBE0 with 1/ε∞ of exact exchange, in one snapshot of PET-MAD's zero-point and 300 K vibrations. The sheet is cut from the 2H crystal, as r²SCAN+rVV10 relaxes that. Its edges are the free sheet's in HSE06, each moved as spin–orbit coupling moves r²SCAN's. The code is our DFT code, but for the crystal, the spin–orbit shifts and the glass's ε∞, which are VASP's. The optical permittivity is from r²SCAN in VASP.", "check_against_measurements": {"summary": "This method failed its check, against 20 barriers for holes by photoemission on MoS₂ and WS₂ of one or more layers. A change of insulator was 1.31 eV off (root mean square), where 0.5 was allowed and predicting no change gives 1.28. The values were 1.0 eV off, and the worst, one each of TiO₂ and ZnO, 2.5 eV. Three changes of channel on silica were 0.95 eV off, against 0.57. Six conduction edges by internal photoemission were from 0.4 eV too low to 1.4 eV too high. These figures are from before hydrogen was tethered to the anions in the melt. The channel's gap, which the barrier for electrons subtracts, is unchecked, as are the density, the permittivity and the bonds.", "properties": {}}, "caveats": ["The barriers rest on the dipoles of the film's faces, which the potential and the assumed amount of hydrogen set, and the standard errors leave that out. The potential feels no long-range field, and nothing keeps a film unpolarised. So a stack's barriers are for the film's middle, between faces whose own can differ by 2 eV. An insulator that is grown on a sheet may meet it quite differently, and its screening of the sheet's gap isn't included.", "A stack has a gap if r²SCAN gives it over 0.3 eV at its one k-point. The others are averaged in, and the mean is unsound if they are the majority.", "By our own rule, a cell is partly crystallised if its cations' strongest Bragg peak is over half a perfect crystal's. Glassy ones have 0.15 to 0.4 of it, and some lie between.", "The hybrid's gaps of these glasses can miss those of real films by about 2 eV either way. Silica's is 9.9 eV against a measured 8.9 (Afanas'ev and Stesmans, 2000).", "The quick quench leaves defects in some films, such as molecules of water, or silicon with under four anions."], "percent_of_stacks_with_a_gap": 100.0, "channel_gap_ev": 2.088, "values": {"electron_barrier_ev": 1.823, "hole_barrier_ev": 1.975, "insulator_gap_ev": 5.886, "density_g_cm3": 6.029, "optical_permittivity": 3.941}, "standard_errors_of_sampling": {"electron_barrier_ev": 0.128, "hole_barrier_ev": 0.126, "insulator_gap_ev": 0.176, "density_g_cm3": 0.104, "optical_permittivity": 0.071}, "standard_deviation_between_stacks_ev": 0.359, "with_the_glass_edges_from": {"r2scan": {"electron_barrier_ev": 0.947, "hole_barrier_ev": 1.033}, "hse06": {"electron_barrier_ev": 1.369, "hole_barrier_ev": 1.704}, "dielectric_dependent_pbe0_at_rest": {"electron_barrier_ev": 1.776, "hole_barrier_ev": 2.119}}, "partly_crystallised_but_counted_with_the_rest": {"stacks": "0 of 16", "cells_of_the_glass": "0 of 6"}, "estimate_for_four_sheets": {"how": "No such stack was calculated. Four free sheets' edges are placed by the potentials at their outermost sheet's atoms, in the monolayer's line-up. They are from a 6×6 k-mesh, which can widen the gap by about 0.1 eV.", "electron_barrier_ev": 1.831, "hole_barrier_ev": 2.515, "channel_gap_ev": 1.541}, "definitions": "The barrier for holes is the channel's valence edge less the insulator's, and that for electrons is the insulator's conduction edge less the channel's. By our own rule, the glass's valence edge passes over one filled level for every 20 anions, which in oxides usually puts it 0.2 to 0.7 eV under the highest, and with nitrogen can put it further. Its conduction edge passes over up to as many empty levels that are spread over fewer than ten atoms.", "run_times": ["r²SCAN and HSE06 on the channel in our DFT code, 2 runs (3 to 12 atoms): 8 to 30 s each on 16 vCPUs (AMD EPYC, Intel Xeon).", "melt, quench and vibrations of the glass with PET-MAD, 6 runs (99 atoms): 2,067 to 2,148 s each on 4 vCPUs (AMD EPYC).", "r²SCAN relaxation of the glass in our DFT code, 6 runs (99 atoms): 135 to 538 s each on 16 vCPUs (AMD EPYC, Intel Xeon).", "levels of the glass in our DFT code, once with HSE06 and twice with dielectric-dependent PBE0, 6 runs (99 atoms): 218 to 419 s each on 16 vCPUs (AMD EPYC).", "melt and quench of the film with PET-MAD, 16 runs (124 atoms): 1,950 to 2,430 s each on 4 vCPUs (AMD EPYC).", "relaxation of the sheet on the film with PET-MAD and D3, 16 runs (160 atoms): 234 to 647 s each on 4 vCPUs (AMD EPYC, Intel Xeon).", "r²SCAN+rVV10 relaxation of the stack in our DFT code, 16 runs (160 atoms): 65 to 120 s each on 16 vCPUs (AMD EPYC, Intel Xeon)."]}